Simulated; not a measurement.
{"formula": "Sr3Au2Zn", "space_group": "Pnma", "property": "orbital make-up of the electronic states", "method": {"name": "r²SCAN, with Löwdin's projections of the states", "program": "our DFT code", "known_error": "In our tests on 61 crystals, our DFT code and VASP agreed within 0.05 eV on a centre and 1 point on a share nine times in ten, but another choice of orbitals often changes a share by 10 to 60% of itself, and typically moves a centre by 0.1 eV, or by 0.3 for an early metal's d and 0.7 for a metal's p."}, "notes": ["Our DFT code projects the states on free atoms' orbitals, made orthogonal by Löwdin's method, and our own script averages over energy, so counts and shares are approximate.", "A shell's centre is the mean energy of the middle 80% of its filled states, over all its element's atoms, and its marks are the means around their 10% and 90% points. Its count includes its share of the bonds, so a formally empty shell has one too.", "In our tests against measurement (in arXiv:1505.05245 and arXiv:2007.11150), r²SCAN put the d states of Zn and Cd 1.6 to 3.2 eV too high.", "Energies are from the Fermi level, and states are counted down to −12 eV, or −17 for Zn 3d. A shell may have gaps between its marks, so its centre is a mean and needn't be a level. Weight in a distant band can pull a mark far out, and the centre too.", "Densities of states are of both spins, and are converged to about 5%, except beside narrow peaks and in dips. Those at the Fermi level are averaged over about 0.1 eV, so beside a steep edge they take in its tail.", "The empty d shell of Sr is projected on for the shares, and not for the counts.", "The d shell of Sr is wide enough to take in part of the neighbours' states, so its weight at the Fermi level can be too high.", "These states are calculated without spin–orbit coupling, which would split Au 5d."], "caution": "Some of these results are doubtful; see the notes after them.", "structure": {"cell": {"a": 12.565, "b": 4.469, "c": 12.977}, "sites": [["Sr", "4c", 0.0574, 0.25, 0.1221], ["Sr", "4c", 0.2035, 0.25, 0.8057], ["Sr", "4c", 0.3771, 0.25, 0.0591], ["Au", "4c", 0.3038, 0.25, 0.4841], ["Au", "4c", 0.4731, 0.25, 0.8152], ["Zn", "4c", 0.1243, 0.25, 0.3656]], "relaxed_in": "r²SCAN", "starting_structure": "a calculated one from the Alexandria database"}, "values": {"filled_shells": {"Au 5d": {"electrons_per_atom": 9.9, "centre_eV": -4.75, "lower_mark_eV": -5.2, "upper_mark_eV": -4.5}, "Zn 3d": {"electrons_per_atom": 10.0, "centre_eV": -7.68, "lower_mark_eV": -7.8, "upper_mark_eV": -7.4}}, "states_at_the_fermi_level_per_eV_per_atom": 0.56, "mean_states_per_eV_per_atom_in_ranges_from_the_fermi_level": {"−1.5 to 0 eV": 0.42, "−0.3 to 0 eV": 0.45, "0 to 0.3 eV": 0.64, "0 to 1.5 eV": 0.85}, "shares_at_the_fermi_level_percent": {"Sr 4d": 57, "Au 5d": 2, "the rest": 41}, "states_at_the_fermi_level_per_eV_per_atom_of_its_element": {"Sr 4d": 0.63, "Au 5d": 0.041, "Zn 3d": 0.004}}, "ground_state": {"method": "r²SCAN", "program": "our DFT code", "energy_above_hull_meV_per_atom": 4, "magnetic_order": "none"}, "notes_on_the_results": {"notes": ["Within 1.5 eV of the Fermi level the density of states, per eV and atom and averaged over about 0.1 eV, is highest (1.16) at +1.00 eV. Within 1.5 eV of the Fermi level it is lowest (0.28) at the lower end of that range.", "The rest of the states lies in shells that aren't named, such as most elements' outer s, or in no orbital, as between the atoms. At the Fermi level it is so large that the named shells are a poor description. Most metals' empty p shells aren't projected on, so their neighbours' counts and shares take in part of that weight."]}, "run_times": {"this_property": ["Our DFT code, r²SCAN single point with density of states, 2 runs (24 atoms, 72 k-points, 450-point k-mesh for the density of states): 73 s to 1.9 min each on 16 vCPUs (AMD EPYC).", "Of these, the runs added for the analysis of the shells (methods run: r²SCAN) used 19 vCPU-minutes.", "Of these, the runs added for the analysis of the Fermi level (methods run: r²SCAN) used 30 vCPU-minutes.", "A calculation may also rest on runs that weren't added for it."]}}